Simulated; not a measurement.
{"formula": "Cu3O2(SO4)", "space_group": "P2_1", "property": "magnetic ground state among collinear orders", "method": {"name": "r²SCAN", "program": "dft", "known_error": "On insulators without a U in our tests, it told rightly whether a magnet has a net moment or is an antiferromagnet in 124 of 135, missed measured ordered moments by 0.4 μB on average, and gave an order to 9 of 22 that really have none. Its competing phases and elements may have used any of our builds. Put on one zero, their energies agreed within 0.13 meV per atom in nine of ten, but about one magnetic run in fifty ended in another state."}, "notes": ["The moments are spins alone, and a site's is that within a sphere whose radius is about 0.4 of its atom's shortest bond.", "A label such as Cu1 counts that element's sites, in the structure's order."], "caution": "Some of these results are doubtful; see the notes after them.", "values": {"magnetic_order": "antiferromagnetic", "kind_of_order_is_decided_in_this_method": true, "net_moment_μB_per_formula_unit": 0.0, "site_moments_μB": {"Cu1": [0.52, -0.52], "Cu3": [0.56, -0.56], "Cu2": [0.55, -0.55], "O1": [0.04, -0.04]}, "list_of_orders": [{"order": "the ground state's order (spins opposed in all of the Cu–Cu pairs at 2.72 Å, none at 2.74 Å, all at 3.56 Å, all at 3.78 Å and half at 3.85 Å)", "energy_meV_per_magnetic_atom": -63}, {"order": "spins opposed in all of the Cu–Cu pairs at 2.72 Å, none at 2.74 Å, all at 3.56 Å, none at 3.78 Å and none at 3.85 Å", "energy_meV_per_magnetic_atom": -62}, {"order": "spins opposed in all of the Cu–Cu pairs at 2.72 Å, none at 2.74 Å, all at 3.56 Å, none at 3.78 Å and all at 3.85 Å", "energy_meV_per_magnetic_atom": -61}, {"order": "spins opposed in none of the Cu–Cu pairs at 2.72 Å, 3/4 at 2.74 Å, 3/4 at 3.56 Å, half at 3.78 Å and half at 3.85 Å", "energy_meV_per_magnetic_atom": -52}, {"order": "parallel spins", "energy_meV_per_magnetic_atom": 0}]}, "structure": {"cell": {"a": 6.176, "b": 5.161, "c": 7.15, "beta": 102.73}, "sites": [["Cu", "2a", 0.0425, 0, 0.4723], ["Cu", "2a", 0.1268, 0.0417, 0.8582], ["Cu", "2a", 0.3957, 0.5158, 0.7005], ["S", "2a", 0.3438, 0.4863, 0.1595], ["O", "2a", 0.1238, 0.3936, 0.037], ["O", "2a", 0.1394, 0.7564, 0.6774], ["O", "2a", 0.1775, 0.2576, 0.6535], ["O", "2a", 0.3141, 0.7451, 0.2386], ["O", "2a", 0.4082, 0.3002, 0.3216], ["O", "2a", 0.4954, 0.9884, 0.9627]], "relaxed_in": "r²SCAN", "starting_structure": "a calculated one from the Alexandria database"}, "ground_state": {"method": "r²SCAN", "program": "dft", "energy_above_hull_meV_per_atom": 79}, "notes_on_the_results": {"notes": ["By their coarse meshes of k-points, the list's energies can be several meV off.", "The crystal's relaxation began in space group Cmc2_1 with 20 atoms in the primitive cell, and didn't keep that symmetry.", "Spins are opposed in all of the Cu1–Cu1 pairs at 2.68 Å and in none of the Cu1–Cu2 pairs at 2.70 Å. The pairs that O bridges at over 140° are Cu–O–Cu at 3.60 Å (144°) and 3.66 Å (142°), all opposed.", "This is the lowest state found from 22 collinear starts. The list's distances and energies, per Cu, are from rougher runs with fewer k-points, on the structure to which parallel spins first relaxed. With the two compared states relaxed and with the full k-points, this state lies 74 meV per Cu below parallel spins. The list leaves out further states, from −51 up. In the list, the state at 0 is a metal.", "Parallel spins gain 17.1 meV per Cu by a distortion that changes the crystal's symmetry, to which an opposed order led, and the comparison allows for that.", "Without a U, the gap in r²SCAN of a compound with moments on an open d shell can be several times too narrow."]}}